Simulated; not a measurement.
{"formula": "Gd3Si2S8Br", "space_group": "C2/c", "property": "Mössbauer parameters", "of": {"nucleus": "155Gd"}, "method": {"name": "r²SCAN", "program": "dft", "known_error": "In our tests its isomer shifts missed 17 measured ones by 0.02 mm/s on average, of a range of 0.7."}, "notes": ["The parameters are for atoms at rest. Velocities are for the γ ray of 86.5 keV. The coupling is eQVzz, for the ground level's tabulated quadrupole moment Q of +1270 mb (Stone, IAEA, INDC(NDS)-0833, 2021). A site's number counts its element's sites in the structure's order.", "The isomer shift is against a source in SmPd₃, from the density at the nucleus by a straight line that is fitted to the measured shifts of 17 sites. Thirteen of those sites are in closely related silicides, and none is in an oxide. In our tests on three metals, Vzz was 0.4 to 1.6 times the measured one.", "Spin–orbit coupling is left out, which can move the gradients at and beside Gd. In our tests it moved some heavy elements' by next to nothing, and Bi's in Bi₂Se₃ by over half.", "The gradients are those of the magnetic state, whose order, uneven filling of the orbitals or slight distortion can give a site a gradient or an asymmetry that the structure's symmetry forbids.", "Where the asymmetry is near 1, the signs and Vzz's axis say little.", "The remaining notes are on the crystal's structure and ground state.", "The gap in r²SCAN is typically 20 to 30% too narrow, by our tests.", "r²SCAN can choose the wrong magnetic order, or give one to a crystal that really has none."], "caution": "The crystal's structure or ground state is in some doubt; see the notes after the results.", "values": {"sites": {"Gd1": {"isomer_shift_mm_per_s": 0.61, "quadrupole_coupling_mm_per_s": 3.82, "Vzz_1e21_V_per_m2": 8.68, "asymmetry": 0.89, "Vzz_axis": "towards a neighbouring S"}, "Gd2": {"isomer_shift_mm_per_s": 0.64, "quadrupole_coupling_mm_per_s": -4.16, "Vzz_1e21_V_per_m2": -9.44, "asymmetry": 0.66, "Vzz_axis": "at 22° to its shortest bond (to S)"}}, "mean_isomer_shift_mm_per_s": 0.63}, "structure": {"cell": {"a": 15.744, "b": 7.526, "c": 10.809, "beta": 100.19}, "sites": [["Gd", "4e", 0, 0.1335, 0.25], ["Gd", "8f", 0.2011, 0.3747, 0.6801], ["Si", "8f", 0.1569, 0.0372, 0.0227], ["S", "8f", 0.0678, 0.1693, 0.5315], ["S", "8f", 0.1421, 0.2559, 0.1398], ["S", "8f", 0.1442, 0.0959, 0.8293], ["S", "8f", 0.2175, 0.4352, 0.4121], ["Br", "4e", 0, 0.5139, 0.25]], "relaxed_in": "r²SCAN", "starting_structure": "a measured one from the Crystallography Open Database"}, "ground_state": {"method": "r²SCAN", "program": "dft", "energy_above_hull_meV_per_atom": 4, "magnetic_order": "antiferromagnetic", "kind_of_order_is_decided_in_this_method": false}, "notes_on_the_results": {"notes": ["No hyperfine field is given, since in our tests at Eu and Gd its contact part was 3 to 8 times the whole measured field.", "The remaining notes are on the crystal's structure and ground state.", "The magnetic order is undecided, since the lowest states are too close to rank with confidence."]}, "run_times": {"this_property": ["r²SCAN single point with electric field gradients (28 atoms, 72 k-points, spin-polarised): 2.4 min on 16 vCPUs (AMD EPYC)."]}}